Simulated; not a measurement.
{"material": "amorphous SiO₂/largely crystalline HfO₂ with an oxide layer of 75% Eu and 25% La", "family": "dipole layers between amorphous silica and largely crystalline hafnia", "design": {"dopant": "Eu", "codopant": "La", "share": 25}, "added_cations_1e14_per_cm2": {"Eu": 5.44, "La": 1.81}, "method": "Learned potentials made this structure. NEP89 quenched the two films, and PET-MAD relaxed them, and then, with every mass set to 25 u, melted the middle of the stack at 5000 K, held it at 3200 K for 4.5 ps, cooled it to 1400 K in 9 ps and then to 100 K, and relaxed it. r²SCAN in VASP at 420 eV (PAW, Γ point, dipole correction) then relaxed it for up to 12 steps, towards 0.12 eV/Å. Atoms tagged 0 stayed where the potentials put them, and those tagged 2 moved as one body. A threshold shift is the vacuum step of a blank, which is the same stack with a layer of HfO₂, less this stack's. The learned potential is poor for open 4f shells, so it melted Y in place of Eu, and only the DFT relaxation tells the two apart. There Eu is trivalent, with its 4f electrons held in the core, so their levels are left out of the gap. Our DFT code has no PAW file of Eu, Gd or Yb with 4f in the core, so VASP calculated these cells. The undoped ones are our DFT code's.", "check_against_measurements": "This method missed its check: for six elements, differences between mean shifts were 0.32 V off, where 0.25 was allowed and predicting no change gives 0.44. That supports a large change's direction, and not its size. The other quantities are unchecked. No measured shift was compared for Eu.", "limits": "There is no silicon channel, gate metal or fixed charge, and the layer was put at the interface by hand. The potentials have no explicit long-range electrostatics. PET-MAD's energies favour large dipoles more than r²SCAN's do, so it probably exaggerates differences between layers. The slab's free faces can set its gap. The melt's height is fixed by an assumed volume for each oxide, which the added thickness mostly repeats.", "note": "This is one small glass. Its step scatters from glass to glass by 0.6 to 1.2 V, depending on the layer, so only the mean of many is a prediction. A state's shares are of its weight inside VASP's PAW spheres, and another division would give other shares.", "zero_of_the_shifts": "The blank only adds HfO₂ to HfO₂, which should shift nothing, yet its vacuum step lies 0.26 ± 0.05 V from that of the stack with no layer, for an unknown cause. So the zero of these shifts is unsure by about that much, and those from the blank were mostly more negative than the measured ones.", "threshold_shift_of_all_cells_V": {"mean": -0.453, "standard_error": 0.068, "cells": 128, "mean_from_the_stack_with_no_layer": -0.188}, "r2SCAN": {"vacuum_step_hafnia_less_silica_eV": -1.886, "slab_gap_eV": 3.895, "highest_filled_state_shares": {"O": 0.92, "Si": 0.01, "Hf": 0.01, "Eu": 0.05, "La": 0.01}, "lowest_empty_state_shares": {"O": 0.14, "Si": 0.0, "Hf": 0.86, "Eu": 0.0, "La": 0.0}, "threshold_shift_V": 0.061, "largest_force_left_eV_per_angstrom": 0.414, "dopants": {"Eu": {"effective_coordination_number": 5.67, "oxygen_bond_angstrom": 2.339, "share_of_its_oxygens_on_Si": 0.27, "share_of_its_oxygens_on_Hf": 0.81}, "La": {"effective_coordination_number": 4.2, "oxygen_bond_angstrom": 2.362, "share_of_its_oxygens_on_Si": 0.75, "share_of_its_oxygens_on_Hf": 0.38}}, "Si_O_Si_bridges": 40, "oxygens_on_one_Si": 16, "O_O_bonds": 0}, "structure_from_the_learned_potentials": {"cell_angstrom": [10.5, 10.5, 29.0], "elements": "O Si O O O O O O Si Si O O O Si O O O Si O O Si O O O Si Si O Si Si Si Si O O O O O O Si Si O Si O Si O O O O O Si Si O O O Si O O O Si O O Si O Si O O Si Si O O O O O Hf O O O Hf O O O O O O O O O Hf O Hf O O O O O O O Hf O O O O O Hf O Hf O O O Hf O Hf Hf Hf O O O Hf O Hf Hf O O O Hf Hf O Hf O Hf O O Hf O O O Hf O Hf Hf Hf O Hf O O Eu O O Eu Eu O O Eu Eu O O O O O La O O Eu La O", "tags": "11000011000111110101000110110001100010001001010111000100100101010110100021211122221122221212212211122111121222221212111121122122212211111212211111111111111111111111", "positions_angstrom": [[7.924, 6.798, 10.994], [0.906, 1.067, 9.182], [7.84, 9.416, 5.504], [8.157, 5.403, 7.293], [1.144, 0.239, 5.75], [3.814, 4.537, 5.491], [6.734, 9.008, 10.301], [6.655, 1.0, 9.6], [5.002, 1.686, 6.026], [2.759, 5.348, 6.454], [5.724, 2.92, 5.28], [1.669, 3.037, 12.801], [3.203, 8.047, 10.68], [3.18, 9.706, 10.553], [3.904, 2.369, 20.073], [4.465, 8.33, 17.764], [7.448, 3.324, 8.801], [9.444, 6.644, 10.421], [1.737, 1.59, 7.872], [1.298, 2.485, 20.476], [8.158, 5.497, 5.665], [0.932, 2.723, 5.552], [3.029, 6.828, 5.872], [9.367, 5.275, 9.485], [6.982, 7.993, 11.568], [9.995, 9.21, 8.556], [9.857, 8.172, 9.83], [1.225, 2.092, 13.988], [6.322, 9.556, 6.07], [4.019, 7.942, 6.488], [8.679, 4.283, 8.343], [4.98, 5.89, 9.922], [7.633, 8.544, 12.933], [1.177, 5.092, 6.352], [6.14, 9.698, 7.688], [0.122, 8.522, 5.508], [2.214, 0.753, 14.223], [4.744, 5.787, 8.35], [5.435, 4.437, 5.735], [9.903, 0.354, 8.606], [4.25, 6.786, 11.09], [5.652, 0.36, 5.409], [0.051, 3.935, 6.13], [3.193, 5.808, 11.818], [9.838, 3.474, 7.525], [4.882, 3.024, 9.88], [8.956, 8.503, 7.544], [4.491, 1.687, 13.31], [3.65, 0.327, 13.585], [6.07, 2.407, 8.995], [4.578, 7.365, 7.924], [5.369, 8.294, 5.656], [9.338, 4.465, 5.176], [2.464, 2.463, 19.356], [8.583, 6.984, 5.265], [2.973, 9.179, 6.397], [0.93, 2.309, 10.161], [1.333, 9.26, 6.354], [5.412, 1.902, 7.571], [5.005, 4.302, 13.483], [9.041, 8.372, 5.922], [4.429, 10.128, 9.649], [1.845, 1.586, 6.253], [5.473, 7.406, 11.945], [5.596, 4.886, 7.297], [5.429, 2.826, 14.037], [6.024, 10.051, 9.282], [3.397, 1.702, 5.843], [3.3, 10.133, 12.135], [3.217, 5.222, 8.036], [0.969, 8.95, 7.911], [6.674, 5.241, 5.036], [6.45, 7.77, 23.538], [7.313, 1.137, 17.122], [10.407, 6.031, 23.911], [1.365, 5.988, 20.003], [5.388, 7.882, 19.704], [1.881, 1.236, 18.411], [2.348, 9.528, 23.958], [5.153, 9.519, 23.907], [2.667, 4.272, 22.134], [10.448, 4.283, 21.948], [4.061, 9.473, 20.233], [8.997, 6.166, 16.347], [2.349, 6.022, 23.952], [7.923, 0.773, 22.147], [6.449, 0.771, 23.534], [7.595, 9.524, 23.964], [0.604, 7.875, 16.576], [10.454, 0.774, 21.951], [6.626, 2.19, 19.369], [10.399, 2.535, 23.902], [2.673, 0.772, 22.143], [6.182, 6.658, 15.308], [5.204, 7.764, 21.949], [7.926, 7.777, 22.153], [2.934, 9.74, 18.408], [3.602, 6.97, 14.946], [1.96, 7.809, 18.438], [5.196, 4.269, 21.942], [2.343, 2.527, 23.953], [9.675, 0.72, 18.202], [5.471, 0.704, 19.854], [6.615, 9.622, 19.612], [4.712, 5.357, 15.197], [10.456, 7.788, 21.958], [9.281, 5.932, 20.196], [7.92, 4.278, 22.141], [3.787, 6.022, 22.425], [7.59, 2.524, 23.953], [9.038, 6.027, 22.437], [1.199, 4.276, 23.531], [2.818, 5.923, 18.406], [5.202, 0.766, 21.946], [1.448, 9.669, 19.902], [5.152, 6.015, 23.903], [5.05, 8.356, 15.782], [9.302, 2.511, 20.186], [0.388, 7.871, 19.904], [8.364, 5.897, 18.258], [5.148, 2.522, 23.9], [1.404, 5.959, 16.829], [7.236, 4.24, 17.887], [1.205, 7.777, 23.541], [1.2, 0.776, 23.536], [4.115, 6.33, 19.968], [3.789, 9.523, 22.43], [7.595, 6.02, 23.962], [9.033, 2.528, 22.428], [6.96, 7.212, 18.661], [10.405, 9.535, 23.922], [3.784, 2.523, 22.423], [2.203, 3.904, 18.65], [0.237, 7.389, 14.644], [6.92, 9.071, 16.009], [0.29, 4.314, 19.96], [9.586, 9.444, 16.041], [6.445, 4.272, 23.53], [0.135, 0.707, 19.938], [9.042, 9.528, 22.442], [2.674, 7.775, 22.146], [8.385, 2.499, 18.232], [1.828, 9.545, 16.659], [9.43, 9.514, 20.31], [8.169, 1.122, 15.074], [1.803, 10.354, 9.976], [6.954, 2.374, 13.943], [5.304, 3.108, 17.753], [8.098, 9.534, 17.942], [9.78, 7.787, 18.214], [1.391, 2.855, 15.45], [10.49, 4.44, 16.093], [8.303, 7.77, 14.847], [10.277, 1.335, 14.176], [0.052, 6.42, 11.582], [5.053, 3.12, 15.628], [4.43, 0.682, 18.14], [4.39, 9.789, 14.566], [2.81, 3.488, 10.891], [9.302, 2.563, 16.334], [9.844, 4.248, 18.205], [0.564, 0.835, 16.364], [1.623, 7.262, 12.851], [4.296, 5.113, 17.224]]}, "structure_after_r2SCAN": {"cell_angstrom": [10.5, 10.5, 29.0], "elements": "O Si O O O O O O Si Si O O O Si O O O Si O O Si O O O Si Si O Si Si Si Si O O O O O O Si Si O Si O Si O O O O O Si Si O O O Si O O O Si O O Si O Si O O Si Si O O O O O Hf O O O Hf O O O O O O O O O Hf O Hf O O O O O O O Hf O O O O O Hf O Hf O O O Hf O Hf Hf Hf O O O Hf O Hf Hf O O O Hf Hf O Hf O Hf O O Hf O O O Hf O Hf Hf Hf O Hf O O Eu O O Eu Eu O O Eu Eu O O O O O La O O Eu La O", "tags": "11000011000111110101000110110001100010001001010111000100100101010110100021211122221122221212212211122111121222221212111121122122212211111212211111111111111111111111", "positions_angstrom": [[8.003, 6.948, 11.304], [0.892, 1.067, 9.168], [7.84, 9.416, 5.504], [8.157, 5.403, 7.293], [1.144, 0.239, 5.75], [3.814, 4.537, 5.491], [6.792, 8.989, 10.15], [6.632, 1.014, 9.615], [5.002, 1.686, 6.026], [2.759, 5.348, 6.454], [5.724, 2.92, 5.28], [1.622, 2.976, 12.773], [3.191, 7.888, 10.285], [3.1, 9.529, 10.371], [3.486, 1.798, 19.702], [4.103, 7.855, 17.396], [7.448, 3.324, 8.801], [9.415, 6.673, 10.452], [1.737, 1.59, 7.872], [0.884, 1.99, 20.05], [8.158, 5.497, 5.665], [0.932, 2.723, 5.552], [3.029, 6.828, 5.872], [9.202, 5.325, 9.525], [6.916, 8.169, 11.531], [9.995, 9.21, 8.556], [9.815, 8.185, 9.838], [1.09, 1.85, 13.738], [6.322, 9.556, 6.07], [4.019, 7.942, 6.488], [8.679, 4.283, 8.343], [5.032, 5.849, 9.913], [7.387, 8.955, 12.87], [1.177, 5.092, 6.352], [6.14, 9.698, 7.688], [0.122, 8.522, 5.508], [2.058, 0.5, 13.953], [4.744, 5.787, 8.35], [5.435, 4.437, 5.735], [9.903, 0.354, 8.606], [4.235, 6.792, 10.983], [5.652, 0.36, 5.409], [0.051, 3.935, 6.13], [3.204, 5.872, 11.806], [9.838, 3.474, 7.525], [4.872, 3.042, 9.845], [8.956, 8.503, 7.544], [4.328, 1.221, 12.839], [3.454, -0.037, 13.341], [6.07, 2.42, 8.986], [4.578, 7.365, 7.924], [5.369, 8.294, 5.656], [9.338, 4.465, 5.176], [2.07, 1.959, 18.949], [8.583, 6.984, 5.265], [2.973, 9.179, 6.397], [0.942, 2.279, 10.177], [1.333, 9.26, 6.354], [5.412, 1.902, 7.571], [4.595, 3.901, 12.868], [9.041, 8.372, 5.922], [4.425, 10.113, 9.692], [1.845, 1.586, 6.253], [5.411, 7.53, 11.833], [5.596, 4.886, 7.297], [5.187, 2.493, 13.45], [6.002, 10.082, 9.252], [3.397, 1.702, 5.843], [3.024, 9.608, 12.015], [3.217, 5.222, 8.036], [0.969, 8.95, 7.911], [6.674, 5.241, 5.036], [6.033, 7.265, 23.083], [6.782, 0.939, 16.433], [9.989, 5.526, 23.456], [0.946, 5.476, 19.549], [4.971, 7.374, 19.296], [1.48, 0.718, 18.022], [1.931, 9.023, 23.504], [4.736, 9.014, 23.453], [2.25, 3.767, 21.68], [10.03, 3.778, 21.493], [3.626, 8.979, 19.811], [8.516, 5.72, 15.953], [1.932, 5.517, 23.498], [7.506, 0.268, 21.692], [6.032, 0.266, 23.08], [7.178, 9.019, 23.51], [0.266, 7.4, 16.241], [10.037, 0.27, 21.496], [6.306, 1.531, 18.854], [9.982, 2.03, 23.447], [2.256, 0.268, 21.688], [5.72, 6.189, 14.79], [4.787, 7.26, 21.495], [7.508, 7.272, 21.699], [2.535, 9.237, 18.006], [3.151, 6.638, 14.648], [1.618, 7.305, 18.035], [4.779, 3.764, 21.487], [1.926, 2.022, 23.498], [9.22, 0.262, 17.764], [5.048, 0.199, 19.431], [6.155, 9.098, 19.216], [4.236, 4.938, 14.668], [10.038, 7.284, 21.504], [8.862, 5.386, 19.78], [7.502, 3.774, 21.687], [3.37, 5.517, 21.97], [7.173, 2.019, 23.498], [8.62, 5.522, 21.983], [0.782, 3.771, 23.076], [2.443, 5.375, 17.957], [4.785, 0.261, 21.492], [1.012, 9.176, 19.446], [4.735, 5.51, 23.448], [4.708, 7.884, 15.459], [8.906, 2.037, 19.728], [0.047, 7.357, 19.495], [7.947, 5.368, 17.851], [4.731, 2.018, 23.446], [0.979, 5.467, 16.48], [6.823, 3.746, 17.5], [0.788, 7.272, 23.086], [0.783, 0.271, 23.081], [3.702, 5.815, 19.531], [3.372, 9.018, 21.975], [7.178, 5.515, 23.508], [8.616, 2.023, 21.973], [6.566, 6.681, 18.323], [9.988, 9.03, 23.467], [3.366, 2.018, 21.969], [1.859, 3.399, 18.248], [-0.079, 6.89, 14.333], [6.576, 8.471, 15.752], [-0.141, 3.81, 19.512], [9.272, 8.912, 15.654], [6.028, 3.767, 23.075], [-0.298, 0.233, 19.496], [8.624, 9.023, 21.987], [2.256, 7.27, 21.692], [7.999, 2.034, 17.698], [1.501, 9.035, 16.23], [9.017, 9.028, 19.868], [7.844, 0.671, 14.389], [1.787, 10.317, 9.879], [6.732, 2.136, 13.344], [4.959, 2.426, 17.121], [7.761, 8.949, 17.638], [9.426, 7.253, 17.845], [1.13, 2.444, 15.276], [10.076, 4.037, 15.543], [8.007, 7.324, 14.413], [10.131, 1.092, 13.701], [0.104, 6.338, 11.469], [4.753, 2.802, 15.004], [4.022, 0.178, 17.696], [4.146, 9.438, 14.364], [2.843, 3.542, 10.849], [8.966, 2.08, 15.863], [9.434, 3.762, 17.741], [0.206, 0.397, 15.951], [1.566, 7.278, 12.797], [3.856, 4.654, 16.658]]}, "run_times": ["melt and quench of 2 cells with the learned potential PET-MAD, 64 runs (164 atoms): 1,841 to 7,386 s each on 4 vCPUs (AMD EPYC, Intel Xeon).", "r²SCAN relaxation in VASP, 128 runs (164 atoms): 1,684 to 7,032 s each on 16 vCPUs (AMD EPYC, Intel Xeon).", "HSE06 single point in VASP, 4 runs (164 atoms): 1,469 to 5,395 s each on 16 vCPUs (AMD EPYC, Intel Xeon)."]}